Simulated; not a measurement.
{"formula": "MnIrPt6", "space_group": "C2/m", "property": "Mössbauer parameters", "of": {"nucleus": "193Ir"}, "method": {"name": "r²SCAN", "program": "dft", "known_error": "These runs use the DFT code's usual PAW data, as the ground state did."}, "notes": ["The hyperfine field rests on the calculated magnetic order, leaves out its orbital and dipolar parts, which can be as large, and isn't given as a value. It has hardly been tested at this nucleus, and may be several times off.", "Spin–orbit coupling is left out, which can move the gradients at and beside Ir and Pt. In our tests it moved some heavy elements' by next to nothing, and Bi's in Bi₂Se₃ by over half.", "The gradients are those of the magnetic state, whose order, uneven filling of the orbitals or slight distortion can give a site a gradient or an asymmetry that the structure's symmetry forbids.", "The remaining notes are on the crystal's structure and ground state.", "r²SCAN can give a metal moments that are too large, or that the real one lacks, and can choose the wrong order."], "structure": {"cell": {"a": 8.771, "b": 3.914, "c": 7.814, "beta": 116.55}, "sites": [["Mn", "2a", 0, 0, 0], ["Ir", "2c", 0, 0, 0.5], ["Pt", "4i", 0.2488, 0, 0.3739], ["Pt", "4i", 0.2484, 0, 0.8747], ["Pt", "4i", 0.4996, 0, 0.2473]], "relaxed_in": "r²SCAN", "starting_structure": "a calculated one from the Alexandria database"}, "values": {"sites": {"Ir": {"isomer_shift_mm_per_s": -0.75, "quadrupole_splitting_mm_per_s": -0.48, "Vzz_1e21_V_per_m2": -2.95, "asymmetry": 0.53, "Vzz_axis": "at 65° to its shortest bond (to Pt)", "contact_hyperfine_field_T": null}}}, "ground_state": {"method": "r²SCAN", "program": "dft", "energy_above_hull_meV_per_atom": 80, "magnetic_order": "antiferromagnetic"}, "notes_on_the_results": {"notes": ["The parameters are for atoms at rest. Velocities are for the γ ray of 73 keV. The splitting has the sign of eQVzz, for the ground level's tabulated quadrupole moment Q of +751 mb (Stone, IAEA, INDC(NDS)-0833, 2021).", "At Ir, a coarser mesh of k-points changes the quadrupole splitting by 0.03 mm/s.", "At Ir the calculation gives a contact hyperfine field of size 7.5 T.", "By Löwdin's projections in the DFT code, Ir's d orbitals hold 7.92 electrons, and dxy + dx²−y² − (dxz + dyz)/2 − dz² is −0.03, with z along the axis of Vzz. These counts move charge from anions to cations, so they compare only between sites with like neighbours, and to about 0.03 electron. A positive imbalance makes Vzz more positive, but uneven p orbitals, which aren't counted, often outweigh it.", "The isomer shift is against Ir metal, from the density at the nucleus by a straight line that is fitted to the measured shifts of 7 sites. So few sites make the known error itself unsure, and five of them are complex ions, which we calculated in salts of our own choice."]}, "run_times": {"this_property": ["r²SCAN single point with electric field gradients (16 atoms, 768 k-points, spin-polarised): 3.1 min on 16 vCPUs (Intel Xeon).", "r²SCAN single point with electric field gradients on a coarser k-mesh as a check (16 atoms, 420 k-points, spin-polarised): 47 s on 16 vCPUs (Intel Xeon).", "r²SCAN single point (16 atoms, 420 k-points, spin-polarised): 68 s on 16 vCPUs (AMD EPYC).", "Together these used 80 vCPU-minutes."]}}